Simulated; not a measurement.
{"formula": "SrRuO3", "space_group": "R-3c", "property": "surface energy and work function", "of": {"face": "(1 0 -1 1)", "termination": "half a plane of Ru, with O at 0.90 Å beneath it as cut"}, "method": {"name": "r²SCAN on a slab", "program": "dft", "known_error": "In our r²SCAN tests on four faces of Fe and Ni, work functions were 0.25 to 1.0 eV too low, and Fe's mean surface energy matched measurement; other magnets' are untested."}, "notes": ["The slab was started in the crystal's magnetic order, and no other was tried at the face.", "The surface stress is rough: in our test on one face of a metal, it went from 0.8 to 1.9 N/m with the mesh and the thickness.", "The moments are sizes, for each element's outermost atoms, however deep those lie. Each is within a sphere whose radius is about 0.4 of its atom's shortest bond, so a change in that bond at the face changes the value by that alone.", "The cut leaves half of one plane on each side, and a face that ends in a whole plane can have very different values.", "The cut breaks 22.5 Sr–O (2.50 to 3.09 Å) and 11.3 Ru–O (1.99 Å) bonds per nm², for the two new faces together.", "The slab is bare and stoichiometric. A learned potential (PET-OMat) chose its cut and starting positions, from which r²SCAN relaxed it. A reconstruction may have been missed, and no other thickness was tried.", "The remaining notes are on the crystal's structure and ground state.", "Without a U, r²SCAN can turn an insulating oxide or halide with moments into a metal.", "r²SCAN can give a metal moments that are too large, or that the real one lacks, and can choose the wrong order."], "caution": "The crystal's structure or ground state is in some doubt; see the notes after the results.", "values": {"surface_energy_J_per_m2": 1.5, "work_function_eV": 3.93, "tensile_surface_stress_averaged_over_directions_N_per_m": -2.3, "outer_atoms_move_out_from_slab_middle_A": {"Ru": -0.68}, "moment_within_spheres_of_topmost_atoms_μB": {"Ru": 0.51}, "their_moment_within_spheres_in_the_crystal_μB": {"Ru": 1.13}}, "measured": ["Measured on SrRuO3 (perovskite, Pnma): work function 5.2 eV.", "Measured on SrRuO3 (Pnma): work function 5.3 eV.", "Measured on SrRuO3 (Pnma): work function 5.3 eV (approximate value)."], "structure": {"cell": {"a": 5.598, "c": 13.414}, "sites": [["Sr", "6a", 0, 0, 0.25], ["Ru", "6b", 0, 0, 0], ["O", "18e", 0.4471, 0, 0.25]], "relaxed_in": "r²SCAN", "starting_structure": "a calculated one from the Open Quantum Materials Database", "slab": {"atoms": 60, "thickness_A": 13.7, "surface_cell": {"a": 5.6, "b": 9.51, "gamma": 90.0}}}, "ground_state": {"method": "r²SCAN", "program": "dft", "energy_above_hull_meV_per_atom": 0, "magnetic_order": "ferromagnetic"}, "notes_on_the_results": {"notes": ["Another cut of this face gives 1.65 J/m².", "The remaining notes are on the crystal's structure and ground state.", "The crystal's relaxation began in space group C2/c with 10 atoms in the primitive cell, and ended within 0.03 Å of the higher symmetry of space group R-3c.", "The ground state leaves out spin–orbit coupling, which is strong on Ru, and can change or remove the moments, and with them the order and any gap."]}, "run_times": {"this_property": ["The learned potential PET-OMat, first guess at the structure, which DFT may not use (10 atoms): 8 s on 4 vCPUs (AMD EPYC).", "The learned potential PET-OMat, screening and relaxations of candidate slabs, 3 runs (at most 96 atoms): from 66 s (1 face) to 4.3 min (13 faces) on 16 vCPUs (AMD EPYC), summing to 6.8 min.", "r²SCAN relaxation in a fixed cell, 5 runs (spin-polarised, cell with vacuum): from 2.1 min (30 atoms, 49 k-points, 6 steps) to 5.0 min (60 atoms, 28 k-points, 10 steps) on 16 vCPUs (AMD EPYC), summing to 18 min.", "r²SCAN single point, 9 runs (spin-polarised): from 34 s (10 atoms, 1,500 k-points) to 5.1 min (60 atoms, 60 k-points, cell with vacuum) on 16 vCPUs (AMD EPYC), summing to 22 min.", "Together these used 13 vCPU-hours.", "These runs were for 5 cuts of its faces together."]}}